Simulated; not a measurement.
{"formula": "SrAgRhF6", "space_group": "P312", "property": "Pockels effect", "method": {"name": "r²SCAN perturbation theory for χ⁽²⁾, the Raman tensors, the Born charges and the vibrations at Γ, in a clamped cell at 0 K and at low optical frequency", "program": "The DFT code, with our own scripts for combining those by Veithen, Gonze and Ghosez's formula", "known_error": "In our tests of χ⁽²⁾, from which the electrons' part follows, on 17 crystals with gaps over 1.5 eV in r²SCAN, a main entry was typically 15% from the one measured with infrared light and at worst 3 times it, in NaNO₂, and small entries were far rougher."}, "notes": ["The electrons' response keeps r²SCAN's own gap, which is about 2.5 eV on its k-mesh, though a mesh can miss the band edges. The electrons' part of r doesn't rest on the vibrations, and is given for its own best directions.", "The remaining notes are on the crystal's structure and ground state.", "r²SCAN puts Cu's and Ag's filled d levels too high, so such a compound's gap is typically 1 to 2 eV too narrow, and can close."], "structure": {"cell": {"a": 5.774, "c": 4.96}, "sites": [["Ag", "1a", 0, 0, 0], ["Sr", "1d", "1/3", "2/3", 0.5], ["Rh", "1e", "2/3", "1/3", 0], ["F", "6l", 0.3882, 0.0447, 0.7728]], "relaxed_in": "r²SCAN", "starting_structure": "a calculated one from the Alexandria database"}, "values": {"largest_r_pm_per_V": null, "largest_n3r_pm_per_V": null, "largest_n3r_over_the_permittivity_along_the_field_pm_per_V": null, "largest_electrons_part_pm_per_V": 0.76, "refractive_indices_for_light_polarised": {"across c": 1.621, "along c": 1.539}}, "ground_state": {"method": "r²SCAN", "program": "dft", "energy_above_hull_meV_per_atom": 49, "magnetic_order": "none"}, "notes_on_the_results": {"notes": ["No r is given. A vibration at Γ is imaginary, at 43i cm⁻¹, so in r²SCAN the crystal would distort, unless zero-point motion or heat holds it. The ions' response is given only at a minimum. That vibration's kinetic energy is 46% F, 38% Ag and 13% Rh. Moving the atoms along the vibration at 43i cm⁻¹ would lower the space group to P3."]}, "run_times": {"this_property": ["r²SCAN DFPT Raman tensors and χ⁽²⁾ with their ground state (9 atoms, 80 k-points, further k-points of its own for the field's response): 29 s on 16 vCPUs (AMD EPYC).", "r²SCAN DFPT Γ-point phonons, permittivity and Born charges with their ground state (9 atoms, 150 k-points, further k-points of its own for the field's response): 29 s on 16 vCPUs (AMD EPYC).", "Together these used 15 vCPU-minutes."]}}